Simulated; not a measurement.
{"formula": "Tl2BrCl", "space_group": "P4/mmm", "property": "band gap", "method": {"name": "HSE06, without phonons or spin–orbit coupling, but for the values that name the coupling", "program": "dft", "known_error": "In our tests on ten halides of Tl or Pb, HSE06 without spin–orbit coupling missed the measured gap by 0.3 eV on average, either way."}, "notes": ["The change that spin–orbit coupling makes to the gap is from HSE06 made self-consistent with it.", "In our tests on five halides of Tl or Pb, HSE06's gap with the coupling was 0.4 to 1.0 eV narrower than the measured one."], "caution": "The crystal's structure or ground state is in some doubt; see the notes after the results.", "structure": {"cell": {"a": 4.59, "c": 6.493}, "sites": [["Tl", "1a", 0, 0, 0], ["Tl", "1d", 0.5, 0.5, 0.5], ["Br", "1b", 0, 0, 0.5], ["Cl", "1c", 0.5, 0.5, 0]], "relaxed_in": "r²SCAN+rVV10", "starting_structure": "a calculated one from the Open Quantum Materials Database"}, "values": {"band_gap_eV": 2.7, "gap_type": "direct", "valence_top_at": "R", "conduction_bottom_at": "R", "least_direct_gap_eV": 2.7, "band_gap_with_spin_orbit_eV": 2.45, "least_direct_gap_with_spin_orbit_eV": 2.45}, "ground_state": {"method": "r²SCAN+rVV10", "program": "dft", "energy_above_hull_meV_per_atom": 45, "band_gap_eV": 2.23, "band_gap_with_spin_orbit_eV": 2.0, "magnetic_order": "none"}, "notes_on_the_results": {"notes": ["The remaining notes are on the crystal's structure and ground state.", "Another structure of this formula, one from Alexandria in space group R-3m, lies 8 meV per atom below the crystal."]}, "run_times": {"this_property": ["HSE06 single point, 2 runs (4 atoms): 4 s (32 k-points) and 7 s (64 k-points) on 16 vCPUs (AMD EPYC).", "HSE06+SOC single point (4 atoms, 32 k-points): 15 s on 16 vCPUs (AMD EPYC).", "Together these used 6.9 vCPU-minutes."]}}